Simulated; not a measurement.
{"material": "amorphous SiO₂/largely crystalline HfO₂ with an oxide layer of 75% Ge and 25% Pr", "family": "dipole layers between amorphous silica and largely crystalline hafnia", "design": {"dopant": "Ge", "codopant": "Pr", "share": 25}, "added_cations_1e14_per_cm2": {"Ge": 5.44, "Pr": 1.81}, "method": "Learned potentials made this structure. NEP89 quenched the two films, and PET-MAD relaxed them, and then, with every mass set to 25 u, melted the middle of the stack at 5000 K, held it at 3200 K for 4.5 ps, cooled it to 1400 K in 9 ps and then to 100 K, and relaxed it. r²SCAN in our DFT code at 500 eV (PAW, Γ point, dipole correction) then relaxed it for up to 12 steps, towards 0.12 eV/Å. Atoms tagged 0 stayed where the potentials put them, and those tagged 2 moved as one body. The undoped stacks' and crystalline oxides' values were calculated beforehand in our DFT code, with the same PAW files. A threshold shift is the vacuum step of a blank, which is the same stack with a layer of HfO₂, less this stack's. The learned potential is poor for open 4f shells, so it melted La in place of Pr, and only the DFT relaxation tells the two apart. There Pr is trivalent, with its 4f electrons held in the core, so their levels are left out of the gap.", "check_against_measurements": "This method missed its check: for six elements, differences between mean shifts were 0.32 V off, where 0.25 was allowed and predicting no change gives 0.44. That supports a large change's direction, and not its size. The other quantities are unchecked. No measured shift was compared for Ge. No measured shift was compared for Pr.", "limits": "There is no silicon channel, gate metal or fixed charge, and the layer was put at the interface by hand. The potentials have no explicit long-range electrostatics. PET-MAD's energies favour large dipoles more than r²SCAN's do, so it probably exaggerates differences between layers. The slab's free faces can set its gap. The melt's height is fixed by an assumed volume for each oxide, which the added thickness mostly repeats.", "note": "This is one small glass. Its step scatters from glass to glass by 0.6 to 1.2 V, depending on the layer, so only the mean of many is a prediction. A state's shares are as our DFT code divides it among the atoms, and another division would give other shares.", "caution": "Some of these results are doubtful; see the notes after them.", "zero_of_the_shifts": "The blank only adds HfO₂ to HfO₂, which should shift nothing, yet its vacuum step lies 0.26 ± 0.05 V from that of the stack with no layer, for an unknown cause. So the zero of these shifts is unsure by about that much, and those from the blank were mostly more negative than the measured ones. This layer's mean shift is negative from the blank and positive from the stack with no layer, so the calculation doesn't show which way it moves a threshold.", "threshold_shift_of_all_cells_V": {"mean": -0.194, "standard_error": 0.071, "cells": 126, "mean_from_the_stack_with_no_layer": 0.079}, "r2SCAN": {"vacuum_step_hafnia_less_silica_eV": -0.53, "slab_gap_eV": 3.83, "highest_filled_state_shares": {"O": 0.95, "Si": 0.0, "Hf": 0.05, "Ge": 0.0, "Pr": 0.0}, "lowest_empty_state_shares": {"O": 0.57, "Si": 0.01, "Hf": 0.17, "Ge": 0.25, "Pr": 0.01}, "threshold_shift_V": -0.524, "largest_force_left_eV_per_angstrom": 0.06, "dopants": {"Ge": {"effective_coordination_number": 4.01, "oxygen_bond_angstrom": 1.769, "share_of_its_oxygens_on_Si": 0.05, "share_of_its_oxygens_on_Hf": 0.63}, "Pr": {"effective_coordination_number": 5.74, "oxygen_bond_angstrom": 2.413, "share_of_its_oxygens_on_Si": 0.15, "share_of_its_oxygens_on_Hf": 0.69}}, "Si_O_Si_bridges": 46, "oxygens_on_one_Si": 5, "O_O_bonds": 0}, "structure_from_the_learned_potentials": {"cell_angstrom": [10.5, 10.5, 29.0], "elements": "O Si O O O Si Si Si Si O O Si O O Si O O Si O O O Si O O O O O Si Si Si O O O O O Si O Si O Si O O O Si Si O O O Si Si O O Si O Si O O O O O O Si O O Si O O O O O O Si Hf O O Hf O Hf O Hf O O Hf O Hf O O O O O Hf Hf Hf O O Hf O O O Hf O Hf O Hf O O O O Hf Hf Hf Hf O Hf O O O Hf O O O O O Hf O Hf O O O O Hf O O O O Hf O O O O O Hf O O Ge O O O O Ge Ge O O Ge Pr O Pr O O O O O O Ge Ge O O", "tags": "00010110100001111010110111100011010001011100000110011110100001100101011122221121112222111111222122112222111122111222211221212211111221112122221111111111111111111111111", "positions_angstrom": [[9.705, 2.914, 5.155], [5.353, 4.503, 6.566], [2.316, 9.972, 5.68], [6.179, 3.773, 10.474], [0.91, 6.389, 7.496], [9.262, 6.178, 11.859], [5.668, 0.094, 11.363], [0.956, 6.766, 5.896], [1.673, 7.072, 11.494], [6.154, 0.969, 7.761], [7.594, 1.298, 5.593], [10.492, 2.656, 8.305], [0.578, 3.699, 7.21], [7.797, 8.79, 9.855], [4.95, 2.749, 10.726], [1.505, 7.258, 9.884], [1.824, 10.209, 10.317], [9.18, 1.547, 5.932], [5.224, 10.0, 9.902], [6.654, 5.392, 6.186], [1.158, 3.847, 11.511], [2.365, 9.948, 11.832], [1.204, 1.643, 8.683], [3.932, 10.313, 11.98], [8.914, 6.543, 10.334], [5.411, 1.702, 11.871], [9.077, 4.496, 11.945], [7.882, 5.614, 7.192], [3.874, 9.891, 6.216], [2.011, 6.292, 8.681], [0.281, 6.568, 12.143], [6.382, 6.36, 9.79], [5.508, 2.968, 6.049], [2.177, 8.39, 12.193], [10.183, 0.298, 5.582], [0.75, 9.684, 6.145], [4.953, 0.424, 5.514], [7.733, 7.252, 9.464], [9.308, 1.839, 7.53], [2.499, 4.513, 10.94], [9.794, 0.057, 9.809], [3.703, 3.551, 11.291], [0.666, 5.363, 5.073], [6.073, 1.426, 6.196], [3.725, 6.947, 6.379], [9.153, 5.271, 6.347], [5.13, 4.514, 8.187], [2.266, 4.827, 9.353], [10.161, 3.367, 11.324], [10.303, 4.247, 5.888], [4.221, 5.457, 5.921], [9.878, 3.159, 9.75], [0.793, 0.102, 9.137], [8.844, 9.735, 12.162], [6.316, 4.812, 9.26], [3.804, 10.355, 7.78], [9.906, 2.27, 12.52], [2.442, 7.147, 5.443], [4.506, 8.368, 6.141], [0.769, 9.697, 7.778], [0.193, 8.203, 5.679], [8.461, 10.085, 10.593], [7.246, 0.625, 10.749], [7.91, 7.113, 7.842], [4.909, 0.551, 8.73], [1.573, 0.211, 13.026], [7.689, 4.542, 8.413], [4.443, 1.94, 9.428], [3.37, 6.848, 7.975], [6.23, 9.762, 12.668], [2.758, 5.897, 11.716], [7.713, 10.018, 13.309], [0.88, 6.556, 23.488], [0.872, 2.554, 21.92], [0.88, 5.079, 22.104], [4.378, 1.302, 23.501], [4.384, 2.645, 15.795], [4.258, 7.91, 19.675], [2.63, 5.405, 23.92], [0.85, 2.846, 19.671], [10.05, 1.988, 18.099], [5.58, 10.292, 15.543], [6.128, 3.965, 22.394], [6.13, 0.153, 23.927], [0.877, 1.298, 23.5], [7.876, 10.332, 22.106], [7.546, 1.079, 19.524], [2.613, 3.65, 20.316], [2.761, 9.205, 20.275], [8.667, 4.342, 17.601], [8.272, 3.176, 13.72], [1.159, 0.536, 17.244], [7.879, 6.554, 23.491], [4.375, 7.802, 21.913], [0.878, 10.334, 22.099], [0.696, 1.578, 14.188], [2.627, 2.595, 23.875], [7.874, 2.555, 21.915], [9.366, 2.423, 15.217], [8.272, 0.424, 15.921], [6.131, 7.845, 23.868], [7.878, 1.303, 23.499], [4.379, 10.33, 22.112], [2.628, 3.963, 22.399], [6.811, 4.163, 19.561], [9.214, 7.203, 15.888], [8.277, 9.351, 17.632], [10.009, 7.053, 18.608], [6.128, 9.217, 22.396], [9.627, 9.219, 22.385], [7.824, 9.731, 19.636], [2.692, 4.044, 15.289], [3.31, 5.077, 16.852], [4.379, 6.55, 23.496], [2.622, 7.848, 23.866], [9.621, 2.599, 23.877], [7.874, 7.805, 21.906], [0.883, 8.133, 19.601], [1.15, 4.196, 18.227], [9.629, 5.41, 23.918], [4.378, 5.078, 22.105], [8.014, 9.307, 14.712], [9.629, 7.85, 23.856], [3.134, 4.91, 18.718], [4.375, 2.551, 21.915], [2.627, 9.216, 22.391], [0.981, 9.282, 18.062], [1.93, 1.268, 19.001], [8.789, 4.802, 14.738], [6.014, 4.478, 16.798], [8.271, 2.887, 18.951], [9.63, 0.155, 23.916], [6.129, 5.403, 23.919], [4.508, 3.202, 18.578], [5.977, 9.118, 20.223], [10.299, 3.837, 16.59], [2.624, 0.153, 23.919], [7.138, 1.968, 16.981], [7.878, 5.082, 22.103], [0.881, 7.804, 21.902], [6.125, 2.596, 23.87], [9.626, 3.967, 22.4], [4.947, 6.023, 19.079], [9.662, 9.246, 20.276], [4.455, 10.028, 16.826], [10.294, 0.19, 15.688], [4.972, 0.823, 17.93], [1.326, 2.352, 16.076], [0.908, 4.851, 15.328], [8.776, 7.566, 17.528], [8.208, 6.456, 14.686], [8.319, 6.862, 12.967], [2.486, 6.753, 19.443], [5.652, 4.924, 15.033], [4.281, 1.094, 14.05], [4.109, 5.073, 14.312], [3.993, 1.256, 19.952], [2.387, 2.554, 13.826], [4.375, 8.652, 17.86], [7.698, 1.082, 13.922], [6.494, 6.474, 15.008], [2.876, 0.042, 16.19], [9.6, 3.598, 20.278], [6.455, 5.363, 18.344], [5.415, 2.512, 17.202], [7.239, 6.914, 18.109], [6.404, 3.652, 14.053]]}, "structure_after_r2SCAN": {"cell_angstrom": [10.5, 10.5, 29.0], "elements": "O Si O O O Si Si Si Si O O Si O O Si O O Si O O O Si O O O O O Si Si Si O O O O O Si O Si O Si O O O Si Si O O O Si Si O O Si O Si O O O O O O Si O O Si O O O O O O Si Hf O O Hf O Hf O Hf O O Hf O Hf O O O O O Hf Hf Hf O O Hf O O O Hf O Hf O Hf O O O O Hf Hf Hf Hf O Hf O O O Hf O O O O O Hf O Hf O O O O Hf O O O O Hf O O O O O Hf O O Ge O O O O Ge Ge O O Ge Pr O Pr O O O O O O Ge Ge O O", "tags": "00010110100001111010110111100011010001011100000110011110100001100101011122221121112222111111222122112222111122111222211221212211111221112122221111111111111111111111111", "positions_angstrom": [[9.705, 2.914, 5.155], [5.353, 4.503, 6.566], [2.316, 9.972, 5.68], [6.2, 3.759, 10.464], [0.91, 6.389, 7.496], [9.287, 6.182, 11.838], [5.687, 0.088, 11.348], [0.956, 6.766, 5.896], [1.696, 7.073, 11.483], [6.154, 0.969, 7.761], [7.594, 1.298, 5.593], [10.492, 2.656, 8.305], [0.578, 3.699, 7.21], [7.811, 8.789, 9.848], [4.968, 2.745, 10.728], [1.505, 7.261, 9.875], [1.864, 10.198, 10.283], [9.18, 1.547, 5.932], [5.245, 9.992, 9.886], [6.654, 5.392, 6.186], [1.185, 3.842, 11.494], [2.394, 9.944, 11.804], [1.204, 1.643, 8.683], [3.958, 10.312, 11.956], [8.935, 6.539, 10.312], [5.43, 1.696, 11.866], [9.11, 4.505, 11.92], [7.882, 5.614, 7.192], [3.874, 9.891, 6.216], [2.011, 6.292, 8.681], [0.307, 6.568, 12.127], [6.394, 6.357, 9.794], [5.508, 2.968, 6.049], [2.22, 8.387, 12.168], [10.183, 0.298, 5.582], [0.75, 9.684, 6.145], [4.953, 0.424, 5.514], [7.743, 7.251, 9.463], [9.308, 1.839, 7.53], [2.519, 4.515, 10.922], [9.812, 0.06, 9.806], [3.73, 3.567, 11.27], [0.666, 5.363, 5.073], [6.073, 1.426, 6.196], [3.725, 6.947, 6.379], [9.153, 5.271, 6.347], [5.13, 4.514, 8.187], [2.27, 4.824, 9.336], [10.185, 3.373, 11.309], [10.303, 4.247, 5.888], [4.221, 5.457, 5.921], [9.887, 3.179, 9.736], [0.807, 0.101, 9.135], [8.857, 9.739, 12.142], [6.319, 4.81, 9.263], [3.804, 10.355, 7.78], [9.933, 2.264, 12.482], [2.442, 7.147, 5.443], [4.506, 8.368, 6.141], [0.769, 9.697, 7.778], [0.193, 8.203, 5.679], [8.474, 10.086, 10.581], [7.259, 0.629, 10.722], [7.91, 7.113, 7.842], [4.909, 0.551, 8.73], [1.568, 0.201, 12.966], [7.689, 4.542, 8.413], [4.447, 1.932, 9.436], [3.37, 6.848, 7.975], [6.257, 9.766, 12.654], [2.782, 5.9, 11.689], [7.739, 10.031, 13.301], [0.94, 6.555, 23.403], [0.931, 2.553, 21.835], [0.94, 5.078, 22.019], [4.438, 1.301, 23.416], [4.461, 2.653, 15.722], [4.32, 7.913, 19.604], [2.689, 5.405, 23.835], [0.905, 2.836, 19.596], [10.096, 1.997, 18.018], [5.636, 10.257, 15.486], [6.187, 3.964, 22.309], [6.19, 0.153, 23.842], [0.936, 1.298, 23.415], [7.936, 10.332, 22.021], [7.627, 1.067, 19.428], [2.673, 3.624, 20.234], [2.834, 9.231, 20.187], [8.728, 4.347, 17.537], [8.312, 3.182, 13.698], [1.238, 0.523, 17.169], [7.938, 6.554, 23.406], [4.434, 7.802, 21.828], [0.938, 10.333, 22.014], [0.744, 1.578, 14.141], [2.686, 2.595, 23.79], [7.933, 2.554, 21.83], [9.418, 2.42, 15.177], [8.348, 0.443, 15.9], [6.19, 7.844, 23.783], [7.937, 1.303, 23.414], [4.439, 10.329, 22.026], [2.688, 3.963, 22.314], [6.879, 4.195, 19.494], [9.289, 7.208, 15.833], [8.369, 9.369, 17.572], [10.071, 7.055, 18.555], [6.187, 9.216, 22.311], [9.687, 9.219, 22.3], [7.887, 9.728, 19.584], [2.753, 4.033, 15.205], [3.339, 5.037, 16.792], [4.438, 6.549, 23.41], [2.681, 7.847, 23.78], [9.68, 2.599, 23.792], [7.933, 7.804, 21.821], [0.951, 8.134, 19.525], [1.199, 4.2, 18.17], [9.689, 5.409, 23.833], [4.437, 5.078, 22.02], [8.075, 9.325, 14.694], [9.688, 7.85, 23.77], [3.189, 4.909, 18.659], [4.434, 2.55, 21.83], [2.686, 9.215, 22.306], [1.061, 9.267, 17.972], [1.977, 1.256, 18.919], [8.839, 4.807, 14.697], [6.064, 4.488, 16.744], [8.326, 2.906, 18.893], [9.689, 0.155, 23.831], [6.188, 5.403, 23.834], [4.573, 3.189, 18.528], [6.021, 9.134, 20.137], [10.364, 3.832, 16.54], [2.683, 0.152, 23.834], [7.188, 1.968, 16.919], [7.937, 5.082, 22.018], [0.94, 7.804, 21.817], [6.185, 2.595, 23.784], [9.686, 3.966, 22.314], [5.002, 6.031, 18.996], [9.738, 9.262, 20.195], [4.512, 10.006, 16.766], [10.367, 0.199, 15.618], [5.006, 0.814, 17.866], [1.402, 2.35, 16.026], [0.955, 4.802, 15.215], [8.848, 7.58, 17.468], [8.257, 6.458, 14.658], [8.347, 6.869, 12.939], [2.547, 6.756, 19.384], [5.695, 4.936, 14.988], [4.351, 1.054, 14.033], [4.159, 5.1, 14.249], [4.018, 1.245, 19.891], [2.458, 2.507, 13.769], [4.418, 8.622, 17.775], [7.727, 1.095, 13.891], [6.547, 6.48, 14.973], [2.948, 0.047, 16.102], [9.661, 3.599, 20.2], [6.514, 5.386, 18.269], [5.464, 2.503, 17.149], [7.304, 6.936, 18.041], [6.454, 3.679, 13.997]]}, "notes_on_the_results": {"known_limit": "Where our DFT code holds a lanthanide's 4f shell in the core, it uses pslibrary's PAW files with an added f projector. That projector was set by agreement with VASP, so a repeat in VASP isn't wholly independent. "}, "run_times": ["melt and quench of 2 cells with the learned potential PET-MAD, 64 runs (167 atoms): 2,354 to 7,652 s each on 4 vCPUs (AMD EPYC, Intel Xeon).", "r²SCAN relaxation in our DFT code, 128 runs (167 atoms): 115 to 1,089 s each on 16 vCPUs (AMD EPYC, Intel Xeon).", "HSE06 single point in our DFT code, 4 runs (167 atoms): 449 to 905 s each on 16 vCPUs (AMD EPYC, Intel Xeon)."]}